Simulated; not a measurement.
{"material": "amorphous Al₃₆Si₃₆Mg₂₈ oxide", "family": "silicate, aluminate and oxynitride glasses", "design": {"Al": 36, "Mg": 28, "Sr": 0, "La": 0, "Y": 0, "Sc": 0, "Ta": 0, "Ti": 0, "nitrogen": 0}, "nominal_atomic_percent": {"Al": 14.17, "Si": 14.17, "Mg": 11.02, "O": 60.63}, "method": "A learned potential (a NEP fitted to r²SCAN) cooled 16 melts of about 399 atoms from 3672 K at 7 K/ps in LAMMPS. Anions were kept from pairing in the melts, and any percentage of N in the name is of the anions. The densities and neighbours are the potential's, at 300 K, over the 16 that stayed amorphous. The mean coordination counts the anions around a cation, which lie within 2.4 Å of Al, 2.7 Å of Mg and 2.1 Å of Si. The neighbours are counted in the same way. The rest are means over small cells, which the potential quenched faster. r²SCAN in the DFT code relaxed the atoms without spin, in a cell whose volume the potential had set, and HSE06 was run on the result. A gap lies between a cell's highest filled and lowest empty levels at Γ, so tail and defect states count. The formation energy is from the elements' crystals and O₂ and N₂ molecules, with no correction. The quench is many orders of magnitude faster than any real melt's, and the glass has no hydrogen or pores, so a deposited film may be denser or lighter. This composition may crystallise or unmix when it is really melted.", "check_against_measurements": {"summary": "This method's density was compared with 56 measurements on bulk silicate, aluminate and oxynitride glasses, of which 23 were new after the potential's last refit. It was 4% low on average and 11% low at worst, in the only glass with Ta, and a change between two glasses was off by 3.7% (root mean square). Only one glass had Ti, and every one with nitrogen also had Mg, Sr, Sc, Y or La. The number density is the same quantity over the known mean mass, so it has the same errors. No deposited film was compared, and nor was any gap, formation energy or coordination number.", "properties": {"density": {"bar": "met", "least_change_taken_as_resolved": "8%"}, "number density": {"bar": "met", "least_change_taken_as_resolved": "8%"}}}, "density_g_per_cm3": {"mean": 2.646, "standard_error": 0.008}, "atoms_per_nm3": {"mean": 78.949, "standard_error": 0.251}, "mean_coordination": {"mean": 4.31, "standard_error": 0.011}, "formation_energy_ev_per_atom": {"mean": -2.995, "standard_error": 0.005}, "r2scan_gap_ev": {"mean": 4.174, "standard_error": 0.124}, "hse06_gap_ev": {"mean": 5.272, "standard_error": 0.127}, "each_glass_density_g_per_cm3": [2.621, 2.611, 2.618, 2.585, 2.654, 2.71, 2.666, 2.647, 2.61, 2.67, 2.655, 2.685, 2.652, 2.68, 2.612, 2.661], "neighbours": {"Al": {"O": {"number": 4.213, "distance_angstrom": 1.796}}, "Mg": {"O": {"number": 4.825, "distance_angstrom": 2.097}}, "Si": {"O": {"number": 4.004, "distance_angstrom": 1.633}}}, "small_cells": {"asked": 6, "relaxed": 6, "with_hse06": 6, "whose_relaxation_ended_early": 0, "with_crystalline_order": 0}, "run_times": ["a learned potential's quench at 7 K/ps in LAMMPS, 4 melts to a run, 4 runs (396 to 404 atoms): 3,325 to 3,440 s each on 4 vCPUs (AMD EPYC, Intel Xeon).", "a learned potential's quench of 6 small cells in LAMMPS (81 atoms): 162 s on 4 vCPUs (AMD EPYC).", "r²SCAN relaxation, 6 runs (76 to 84 atoms): 11 to 48 s each on 16 vCPUs (AMD EPYC, Intel Xeon).", "r²SCAN single point, 6 runs (76 to 84 atoms): 5 to 7 s each on 16 vCPUs (AMD EPYC, Intel Xeon).", "HSE06 single point, 6 runs (76 to 84 atoms): 14 to 32 s each on 16 vCPUs (AMD EPYC, Intel Xeon)."]}